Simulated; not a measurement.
{"conductor": "Ru (hcp)", "space_group": "P6_3/mmc (194)", "shape": "a free-standing (0001) film", "atoms_in_the_bare_cut's_repeat": "Ru7", "nominal_thickness_nm_at_r²SCAN's_lattice": 1.49, "series": ["The (0001) films of Ru (hcp)"], "about": "The ballistic conductance counts the channels that are open along the current, with the atoms at rest. It's the most that this perfect periodic structure could pass, with ideal contacts, and isn't a resistivity: a real line conducts far less once it's longer than a mean free path, and roughness can scatter its surface's states most.", "method": "Plane-wave PAW DFT in VASP, in r²SCAN, PBEsol, RPBE and PBEsol+SOC, at 450 eV, with the datasets Ru_pv, about 15 Å of vacuum and no dipole correction. The structure is r²SCAN's, and in PBEsol and RPBE it's scaled evenly to that method's own bulk volume, without being relaxed again. PBEsol+SOC adds spin–orbit coupling to PBEsol's converged potential, without further self-consistency. The self-consistent run, which gives the work function, has a Gaussian smearing of 0.06 eV, and k-points that span 60 Å or more. In its fixed potential we took the bands and their slopes at 1290 k-points in r²SCAN, on a mesh that is 3 times as fine near the Fermi level. Our own script then continued each level linearly across its cell of that mesh, found the chemical potential at 300 K, and averaged the number of open channels over the electrons' energies. The bulk's values are calculated likewise, along the same direction. The nominal thickness is that of a layer that holds the conductor's atoms at the bulk's mean volume for an atom. The excess energy is at 0 K, over as much of the bulk crystal as its atoms make. 1 fΩ m² is 10⁻¹⁵ Ω m², and one quantum is 77.5 µS.", "structure_found_by": "It's a flat cut through the crystal. It keeps r²SCAN's bulk lattice along its plane, in the shortest repeat. PBEsol relaxed all its atoms, both as cut and from a shaken start with no symmetry. The shaken one ended no lower, to within 4 meV, so r²SCAN then relaxed the other. Longer repeats and other packings weren't searched, so it needn't be the lowest form, and a real film might reconstruct or break up. r²SCAN's relaxation has 0.1 eV of smearing, and k-points that span 40 Å or more. With those it also tried a start with parallel moments and one with mixed signs. No moment of 0.1 μB stayed that lowers the cell by 3 meV, so the final runs start with no spin.", "tests": "Our sums gave free electrons' exact conductance within 1% in one, two and three dimensions, but they can miscount at a node or a small gap, usually upwards, unless the mesh there is very fine. Several metals' bulk conductances are within about 1% of those that a second code, our DFT code, gave by another method, and CoSi's and CuAl2's within 3%. A finer mesh moved most tested bulks' by at most about 1%. In seven films, of Cu, Ru, Mo, NiAl, MoP, CoSi and NbAs, a cutoff of 600 eV, 5 Å more vacuum, denser k-points or a finer mesh for the bands moved r²SCAN's conductance by at most 1.1%, its excess energy by 0.4% and its work function by 0.03 eV (0.7%). ", "lab_check": "The conductance hasn't been checked against measurements. The work functions missed our check, on 24 clean faces of ten elements, in films of 1.5 nm or more, against Derry, Kern and Worth's recommended values (as arXiv:1902.07811 quotes them). On average r²SCAN's were 0.28 eV (5.9%) off, PBEsol's 0.20 eV (4.2%) and RPBE's 0.41 eV (8.7%), mostly too low, where our mark was 5%. Their changes between faces were 38 to 43% off, against a mark of 35%, though about 89% had the right sign.", "results": {"r²SCAN": {"ballistic_conductance_along": {"[11-20]": {"in_quanta_of_2e2_over_h_per_nm_of_width": 30.1, "per_area_of_the_cross_section_per_fOhm_m2": 1.56, "the_bulk's_per_fOhm_m2": 1.46, "over_the_bulk's": 1.07, "quanta_with_the_chemical_potential_shifted_by_eV": {"-0.2": 29.5, "-0.1": 31.3, "+0.1": 29.3, "+0.2": 29.4}, "conductivity_over_the_bulk's_if_all_states_had_one_lifetime": 0.895}, "[1-100]": {"in_quanta_of_2e2_over_h_per_nm_of_width": 29.7, "per_area_of_the_cross_section_per_fOhm_m2": 1.54, "the_bulk's_per_fOhm_m2": 1.41, "over_the_bulk's": 1.1, "quanta_with_the_chemical_potential_shifted_by_eV": {"-0.2": 29.2, "-0.1": 31.0, "+0.1": 28.7, "+0.2": 28.7}, "conductivity_over_the_bulk's_if_all_states_had_one_lifetime": 0.895}}, "density_of_states_at_the_chemical_potential_per_eV_and_atom_of_the_conductor": 0.983, "the_bulk's_density_of_states": 0.771, "work_function_eV": 5.0, "excess_energy_eV_per_atom": 0.319, "excess_energy_per_nominal_surface_J_m2": 2.82}, "PBEsol": {"lengths_scaled_by": 0.9942, "ballistic_conductance_along": {"[11-20]": {"in_quanta_of_2e2_over_h_per_nm_of_width": 30.7, "per_area_of_the_cross_section_per_fOhm_m2": 1.6, "the_bulk's_per_fOhm_m2": 1.47, "over_the_bulk's": 1.09, "quanta_with_the_chemical_potential_shifted_by_eV": {"-0.2": 29.9, "-0.1": 31.2, "+0.1": 29.8, "+0.2": 30.0}, "conductivity_over_the_bulk's_if_all_states_had_one_lifetime": 0.906}, "[1-100]": {"in_quanta_of_2e2_over_h_per_nm_of_width": 30.3, "per_area_of_the_cross_section_per_fOhm_m2": 1.58, "the_bulk's_per_fOhm_m2": 1.42, "over_the_bulk's": 1.11, "quanta_with_the_chemical_potential_shifted_by_eV": {"-0.2": 29.5, "-0.1": 30.9, "+0.1": 29.2, "+0.2": 29.3}, "conductivity_over_the_bulk's_if_all_states_had_one_lifetime": 0.906}}, "density_of_states_at_the_chemical_potential_per_eV_and_atom_of_the_conductor": 1.04, "the_bulk's_density_of_states": 0.777, "work_function_eV": 5.14, "excess_energy_eV_per_atom": 0.339, "excess_energy_per_nominal_surface_J_m2": 3.02}, "RPBE": {"lengths_scaled_by": 1.0099, "ballistic_conductance_along": {"[11-20]": {"in_quanta_of_2e2_over_h_per_nm_of_width": 30.1, "per_area_of_the_cross_section_per_fOhm_m2": 1.55, "the_bulk's_per_fOhm_m2": 1.43, "over_the_bulk's": 1.08, "quanta_with_the_chemical_potential_shifted_by_eV": {"-0.2": 29.0, "-0.1": 30.9, "+0.1": 29.3, "+0.2": 29.6}, "conductivity_over_the_bulk's_if_all_states_had_one_lifetime": 0.897}, "[1-100]": {"in_quanta_of_2e2_over_h_per_nm_of_width": 29.7, "per_area_of_the_cross_section_per_fOhm_m2": 1.52, "the_bulk's_per_fOhm_m2": 1.38, "over_the_bulk's": 1.1, "quanta_with_the_chemical_potential_shifted_by_eV": {"-0.2": 28.7, "-0.1": 30.6, "+0.1": 28.7, "+0.2": 28.8}, "conductivity_over_the_bulk's_if_all_states_had_one_lifetime": 0.897}}, "density_of_states_at_the_chemical_potential_per_eV_and_atom_of_the_conductor": 1.1, "the_bulk's_density_of_states": 0.845, "work_function_eV": 4.81, "excess_energy_eV_per_atom": 0.277, "excess_energy_per_nominal_surface_J_m2": 2.4}, "PBEsol+SOC": {"lengths_scaled_by": 0.9942, "ballistic_conductance_along": {"[11-20]": {"in_quanta_of_2e2_over_h_per_nm_of_width": 30.4, "per_area_of_the_cross_section_per_fOhm_m2": 1.59, "the_bulk's_per_fOhm_m2": 1.46, "over_the_bulk's": 1.09, "quanta_with_the_chemical_potential_shifted_by_eV": {"-0.2": 29.6, "-0.1": 30.7, "+0.1": 29.6, "+0.2": 29.8}, "conductivity_over_the_bulk's_if_all_states_had_one_lifetime": 0.892}, "[1-100]": {"in_quanta_of_2e2_over_h_per_nm_of_width": 30.0, "per_area_of_the_cross_section_per_fOhm_m2": 1.57, "the_bulk's_per_fOhm_m2": 1.41, "over_the_bulk's": 1.11, "quanta_with_the_chemical_potential_shifted_by_eV": {"-0.2": 29.4, "-0.1": 30.4, "+0.1": 29.0, "+0.2": 29.0}, "conductivity_over_the_bulk's_if_all_states_had_one_lifetime": 0.892}}, "density_of_states_at_the_chemical_potential_per_eV_and_atom_of_the_conductor": 1.04, "the_bulk's_density_of_states": 0.78}}, "agreement_on_the_conductance_per_area": {"[11-20]": {"range_across_methods_as_percent_of_their_mean": 3, "it_is": "above the bulk's in every method"}, "[1-100]": {"range_across_methods_as_percent_of_their_mean": 4, "it_is": "above the bulk's in every method"}}, "inside_the_film": {"about": "In r²SCAN. The shares of the conductance along [11-20] weigh each state by its projections on the atoms' spheres, which favour d orbitals.", "layers": 7, "spacings_of_the_top_layers_in_the_bulk_and_here_A": [[2.132, 2.048], [2.132, 2.138], [2.132, 2.142]], "percent_of_the_conductance_by_layer_from_the_top": [["Ru", 18.2], ["Ru", 11.8], ["Ru", 13.1], ["Ru", 13.8], ["Ru", 13.1], ["Ru", 11.8], ["Ru", 18.2]]}, "structure_in_r²SCAN": {"repeat_A": [[2.7086, 0.0, 0.0], [1.3543, 2.3458, 0.0]], "currents'_directions": {"[11-20]": [1.0, 0.0, 0.0], "[1-100]": [0.0, -1.0, 0.0]}, "atoms_A": [["Ru", 1.354, 0.782, 7.573], ["Ru", 2.709, 1.564, 9.62], ["Ru", 1.354, 0.782, 11.758], ["Ru", 2.709, 1.564, 13.9], ["Ru", 1.354, 0.782, 16.042], ["Ru", 2.709, 1.564, 18.18], ["Ru", 1.354, 0.782, 20.227]]}, "run_times": ["r²SCAN relaxation of a bulk crystal, in VASP, 2 runs (2 atoms): 24 to 67 s each on 16 vCPUs (AMD EPYC).", "r²SCAN bands of a bulk crystal, in VASP (2 atoms): 178 s on 16 vCPUs (AMD EPYC).", "PBEsol relaxation of a bulk crystal, in VASP, 2 runs (2 atoms): 9 to 29 s each on 16 vCPUs (AMD EPYC).", "PBEsol bands of a bulk crystal, in VASP (2 atoms): 74 s on 16 vCPUs (AMD EPYC).", "RPBE relaxation of a bulk crystal, in VASP, 2 runs (2 atoms): 18 to 44 s each on 16 vCPUs (AMD EPYC, Intel Xeon).", "RPBE bands of a bulk crystal, in VASP (2 atoms): 67 s on 16 vCPUs (AMD EPYC).", "PBEsol bands with spin–orbit coupling of a bulk crystal, in VASP (2 atoms): 340 s on 16 vCPUs (AMD EPYC).", "PBEsol relaxation of a film, in VASP, 2 runs (7 atoms): 90 to 368 s each on 16 vCPUs (AMD EPYC).", "r²SCAN relaxation of a film, in VASP (7 atoms): 289 s on 16 vCPUs (AMD EPYC).", "r²SCAN single point of a film, in VASP, 2 runs (7 atoms): 272 to 515 s each on 16 vCPUs (AMD EPYC).", "r²SCAN bands of a film, in VASP (7 atoms): 2,814 s on 16 vCPUs (Intel Xeon).", "r²SCAN single point of a bulk crystal, in VASP (2 atoms): 41 s on 16 vCPUs (AMD EPYC).", "PBEsol bands of a film, in VASP (7 atoms): 1,027 s on 16 vCPUs (AMD EPYC).", "PBEsol single point of a bulk crystal, in VASP (2 atoms): 17 s on 16 vCPUs (AMD EPYC).", "RPBE bands of a film, in VASP (7 atoms): 2,176 s on 16 vCPUs (AMD EPYC).", "RPBE single point of a bulk crystal, in VASP (2 atoms): 25 s on 16 vCPUs (Intel Xeon).", "PBEsol bands with spin–orbit coupling of a film, in VASP (7 atoms): 6,992 s on 16 vCPUs (Intel Xeon)."]}